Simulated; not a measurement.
{"formula": "MnPdGe", "space_group": "Pnma", "property": "magnetic ground state among collinear orders", "method": {"name": "r²SCAN", "program": "dft", "known_error": "On metals of V to Ni other than oxides and halides in our tests, it told rightly whether a magnet has a net moment or is an antiferromagnet in 82 of 96, made strong magnets' net moments 14% too large on average, and gave moments to 13 of 22 that have no magnetic order. Its competing phases and elements may have used any of our builds. Put on one zero, their energies agreed within 0.13 meV per atom in nine of ten, but about one magnetic run in fifty ended in another state."}, "notes": ["The moments are spins alone, and a site's is that within a sphere whose radius is about 0.4 of its atom's shortest bond.", "Plain r²SCAN's moments in the antiferromagnetic metals that we tested were about right where the measured ones are large, but 1 to 2 μB too high where those are about 2 μB or less. Plain r²SCAN also gives moments, small or large, to many metals that have no magnetic order.", "r²SCAN's large moments on Mn made several metals' volumes over 5% too large in our tests."], "caution": "Some of these results are doubtful; see the notes after them.", "structure": {"cell": {"a": 6.212, "b": 3.936, "c": 7.589}, "sites": [["Mn", "4c", 0.0356, 0.25, 0.1814], ["Pd", "4c", 0.155, 0.25, 0.5616], ["Ge", "4c", 0.2498, 0.25, 0.8768]], "relaxed_in": "r²SCAN", "starting_structure": "a calculated one from the Open Quantum Materials Database"}, "values": {"magnetic_order": "antiferromagnetic", "kind_of_order_is_decided_in_this_method": false, "net_moment_μB_per_formula_unit": 0.0, "site_moments_μB": {"Mn": [3.94, -3.94], "Ge": [0.13, -0.13, 0.05, -0.05]}, "list_of_orders": [{"order": "parallel spins", "energy_meV_per_magnetic_atom": 0}, {"order": "the ground state's order (spins opposed in half of the Mn–Mn pairs at 3.29 Å, none at 3.39 Å, none at 5.22 Å and half at 7.23 Å)", "energy_meV_per_magnetic_atom": 2.8}, {"order": "spins opposed in all of the Mn–Mn pairs at 3.29 Å, half at 3.39 Å, half at 5.22 Å and none at 7.23 Å", "energy_meV_per_magnetic_atom": 30}, {"order": "spins opposed in all of the Mn–Mn pairs at 3.29 Å, half at 3.39 Å, half at 5.22 Å and all at 7.23 Å", "energy_meV_per_magnetic_atom": 32}]}, "measured": ["Measured on MnGePd (P-62m): saturation moment per atom 1.167 μB (powder, 6 K, saturation magnetization)."], "ground_state": {"method": "r²SCAN", "program": "dft", "energy_above_hull_meV_per_atom": 21}, "notes_on_the_results": {"notes": ["By their coarse meshes of k-points, the list's energies can be several meV off.", "The crystal lies 21 meV per atom above another structure of this formula, a measured one (COD 1535991) in space group P-62m.", "The magnetic order is undecided, since the lowest states are too close to rank with confidence. One of them has a net moment of 3.6 μB per formula unit, and the values are for another. Spins are opposed in half of the Mn–Mn pairs at 3.28 Å and in none at 3.41 Å. The spins form (100) layers 3.1 Å apart, two up and two down.", "This is the lowest state found from 13 collinear starts. The list's distances and energies, per Mn, are from rougher runs with fewer k-points, on the structure relaxed from parallel spins. With the two compared states relaxed and with the full k-points, this state lies 2.6 meV per Mn below parallel spins. The list leaves out further states, from +40 up.", "In its magnetic order, a distortion shifts atoms by up to 0.02 Å, which is averaged out in the structure that is given."]}}